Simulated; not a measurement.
{"formula": "FePtSbO6", "space_group": "P-31c", "property": "electric field gradients and quadrupole couplings", "method": {"name": "r²SCAN+U (U = 2.5 eV on Fe)", "program": "dft", "known_error": "In our tests on 74 crystals, none a known magnet or with a U, 83 quadrupole couplings lay typically 10% from the measured ones, but small ones can be far off, and in four salts with nearly degenerate d orbitals Fe's Mössbauer splittings were mostly 1.6 to 3 times too large."}, "notes": ["The gradients are for atoms at rest. Vzz is the tensor's principal value of largest size. A coupling is the size of eQVzz/h, for the isotope's tabulated quadrupole moment Q (Stone, IAEA, INDC(NDS)-0833, 2021).", "Spin–orbit coupling is left out, which can move the gradients at and beside Pt and Sb. In our tests it moved some heavy elements' by next to nothing, and Bi's in Bi₂Se₃ by over half.", "The gradients are those of the magnetic state, whose order, uneven filling of the orbitals or slight distortion can give a site a gradient or an asymmetry that the structure's symmetry forbids. Where it makes a site's atoms differ, the largest is given. An NQR line leaves out the hyperfine field of that order, which would split it.", "The remaining notes are on the crystal's structure and ground state.", "In our tests on oxides, the gap in r²SCAN with a U missed measured ones by 0.5 eV on average, and was about as often too wide as too narrow.", "r²SCAN+U can choose the wrong magnetic order, or give one to a crystal that really has none."], "values": {"sites": {"Fe": {"Vzz_1e21_V_per_m2": -0.24, "asymmetry": 0.0}, "Pt": {"Vzz_1e21_V_per_m2": null}, "Sb": {"Vzz_1e21_V_per_m2": 5.93, "asymmetry": 0.0, "Vzz_axis": "along c", "isotope": "121Sb", "quadrupole_coupling_size_MHz": 77.9, "highest_NQR_line_MHz": 23.4}, "O": {"Vzz_1e21_V_per_m2": -13.9, "asymmetry": 0.31, "isotope": "17O", "quadrupole_coupling_size_MHz": 8.61, "highest_NQR_line_MHz": 2.53}}}, "structure": {"cell": {"a": 5.134, "c": 8.672}, "sites": [["Fe", "2b", 0, 0, 0], ["Pt", "2c", "1/3", "2/3", 0.25], ["Sb", "2d", "2/3", "1/3", 0.25], ["O", "12i", 0.0025, 0.3404, 0.6277]], "relaxed_in": "r²SCAN+U (U = 2.5 eV on Fe)", "starting_structure": "a calculated one from the Alexandria database"}, "ground_state": {"method": "r²SCAN+U", "program": "dft", "energy_above_hull_meV_per_atom": 64, "magnetic_order": "antiferromagnetic"}, "notes_on_the_results": {"notes": ["In 10²¹ V/m², Vzz comes out as −3.43 (asymmetry 0.00) at Pt. That isn't given as a value, since it's what is left of large parts that cancel, on which our codes have disagreed.", "By Löwdin's projections, Sb's p orbital along the axis of Vzz holds 0.56 electrons, and the two across it 0.59 each on average. These counts move charge from anions to cations, so they compare only between sites with like neighbours, and to about 0.03 electron. In our tests an imbalance of under 0.2 electron followed the gradient poorly."]}, "run_times": {"this_property": ["r²SCAN+U single point with electric field gradients (18 atoms, 320 k-points, spin-polarised): 28 s on 16 vCPUs (AMD EPYC).", "r²SCAN+U single point (18 atoms, 320 k-points, spin-polarised): 27 s on 16 vCPUs (AMD EPYC).", "Together these used 15 vCPU-minutes."]}}